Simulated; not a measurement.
{"formula": "BaSi6N8", "space_group": "Imm2", "property": "shifts of the vibrations at Γ with pressure", "method": {"name": "harmonic modes at Γ, from force constants by perturbation theory in r²SCAN, in cells with 2% less and more volume, with the shape and atoms relaxed", "program": "The DFT code, with our own scripts for the modes and their slopes", "known_error": "In our tests on 14 insulators without moments, half of 62 measured slopes, all under 10 cm⁻¹ per GPa, were met within 0.4, and nine in ten within 1.1."}, "notes": ["A Grüneisen parameter is −d ln ν/d ln V, and a slope is that times the frequency over the bulk modulus, both at zero pressure and 0 K.", "In our tests, two codes' Grüneisen parameters differed by up to 0.15 for lines above 170 cm⁻¹, and mostly by up to 0.4 for those from 90 to 150, and none under 90 was compared. For a line near 90 cm⁻¹ that pressure softens fast, they were −5.9 and −4.4.", "Polar modes are taken at their transverse frequencies.", "The remaining notes are on the crystal's structure and ground state.", "The gap in r²SCAN is typically 20 to 30% too narrow, by our tests."], "structure": {"cell": {"a": 7.938, "b": 9.356, "c": 4.841}, "sites": [["Ba", "2a", 0, 0, 0], ["Si", "4d", 0, 0.3715, 0.4835], ["Si", "8e", 0.2011, 0.3392, 0.9884], ["N", "4c", 0.2154, 0, 0.5445], ["N", "4d", 0, 0.3176, 0.1386], ["N", "8e", 0.1794, 0.2982, 0.6371]], "relaxed_in": "r²SCAN", "starting_structure": "a calculated one from the Materials Project"}, "values": {"highest_mode_slope_cm-1_per_GPa": 3.1, "highest_mode_gruneisen_parameter": 0.47, "least_gruneisen_parameter_of_modes_from_50_cm-1": -0.11, "modes": [{"frequency_cm-1": 94, "symmetry": "A1", "allowed_in": "Raman and infrared", "gruneisen_parameter": 4.0, "slope_cm-1_per_GPa": 2.2, "kinetic_energy_and_motion": "Ba 66%, Si 19%"}, {"frequency_cm-1": 99, "symmetry": "B1", "allowed_in": "Raman and infrared", "gruneisen_parameter": 3.5, "slope_cm-1_per_GPa": 2.0, "kinetic_energy_and_motion": "Ba 66%, Si 19%, N 15%"}, {"frequency_cm-1": 104, "symmetry": "B2", "allowed_in": "Raman and infrared", "gruneisen_parameter": 2.6, "slope_cm-1_per_GPa": 1.6, "kinetic_energy_and_motion": "Ba 67%, Si 19%"}, {"frequency_cm-1": 239, "symmetry": "A1", "allowed_in": "Raman and infrared", "gruneisen_parameter": 0.31, "slope_cm-1_per_GPa": 0.4, "kinetic_energy_and_motion": "N 81%, Si 19%"}, {"frequency_cm-1": 284, "symmetry": "A2", "allowed_in": "Raman", "gruneisen_parameter": -0.11, "slope_cm-1_per_GPa": -0.2, "kinetic_energy_and_motion": "N 79%, Si 21%"}, {"frequency_cm-1": 285, "symmetry": "B1", "allowed_in": "Raman and infrared", "gruneisen_parameter": 0.67, "slope_cm-1_per_GPa": 1.1, "kinetic_energy_and_motion": "N 91%"}, {"frequency_cm-1": 300, "symmetry": "A1", "allowed_in": "Raman and infrared", "gruneisen_parameter": 1.48, "slope_cm-1_per_GPa": 2.6, "kinetic_energy_and_motion": "N 81%, Si 18%"}, {"frequency_cm-1": 317, "symmetry": "B2", "allowed_in": "Raman and infrared", "gruneisen_parameter": 0.24, "slope_cm-1_per_GPa": 0.4, "kinetic_energy_and_motion": "Si 75%, N 25%"}, {"frequency_cm-1": 331, "symmetry": "B1", "allowed_in": "Raman and infrared", "gruneisen_parameter": -0.07, "slope_cm-1_per_GPa": -0.1, "kinetic_energy_and_motion": "N 55%, Si 45%"}, {"frequency_cm-1": 332, "symmetry": "B2", "allowed_in": "Raman and infrared", "gruneisen_parameter": 0.09, "slope_cm-1_per_GPa": 0.2, "kinetic_energy_and_motion": "Si 73%, N 27%"}, {"frequency_cm-1": 335, "symmetry": "A2", "allowed_in": "Raman", "gruneisen_parameter": 0.11, "slope_cm-1_per_GPa": 0.2, "kinetic_energy_and_motion": "Si 74%, N 26%"}, {"frequency_cm-1": 365, "symmetry": "A2", "allowed_in": "Raman", "gruneisen_parameter": 0.27, "slope_cm-1_per_GPa": 0.6, "kinetic_energy_and_motion": "Si 76%, N 24%"}, {"frequency_cm-1": 390, "symmetry": "A2", "allowed_in": "Raman", "gruneisen_parameter": 0.13, "slope_cm-1_per_GPa": 0.3, "kinetic_energy_and_motion": "Si 75%, N 25%"}, {"frequency_cm-1": 407, "symmetry": "B2", "allowed_in": "Raman and infrared", "gruneisen_parameter": 0.09, "slope_cm-1_per_GPa": 0.2, "kinetic_energy_and_motion": "N 88%"}, {"frequency_cm-1": 418, "symmetry": "B1", "allowed_in": "Raman and infrared", "gruneisen_parameter": 0.53, "slope_cm-1_per_GPa": 1.3, "kinetic_energy_and_motion": "N 82%, Si 17%"}, {"frequency_cm-1": 438, "symmetry": "A1", "allowed_in": "Raman and infrared", "gruneisen_parameter": 0.29, "slope_cm-1_per_GPa": 0.7, "kinetic_energy_and_motion": "N 67%, Si 33%"}, {"frequency_cm-1": 452, "symmetry": "A1", "allowed_in": "Raman and infrared", "gruneisen_parameter": 0.68, "slope_cm-1_per_GPa": 1.8, "kinetic_energy_and_motion": "N 58%, Si 42%"}, {"frequency_cm-1": 463, "symmetry": "B2", "allowed_in": "Raman and infrared", "gruneisen_parameter": 0.61, "slope_cm-1_per_GPa": 1.7, "kinetic_energy_and_motion": "Si 51%, N 49%"}, {"frequency_cm-1": 485, "symmetry": "A1", "allowed_in": "Raman and infrared", "gruneisen_parameter": 0.97, "slope_cm-1_per_GPa": 2.8, "kinetic_energy_and_motion": "Si 61%, N 39%"}, {"frequency_cm-1": 491, "symmetry": "B1", "allowed_in": "Raman and infrared", "gruneisen_parameter": 0.5, "slope_cm-1_per_GPa": 1.4, "kinetic_energy_and_motion": "Si 79%, N 21%"}, {"frequency_cm-1": 519, "symmetry": "A2", "allowed_in": "Raman", "gruneisen_parameter": 0.83, "slope_cm-1_per_GPa": 2.5, "kinetic_energy_and_motion": "Si 75%, N 25%"}, {"frequency_cm-1": 587, "symmetry": "A1", "allowed_in": "Raman and infrared", "gruneisen_parameter": 0.8, "slope_cm-1_per_GPa": 2.7, "kinetic_energy_and_motion": "Si 65%, N 35%"}, {"frequency_cm-1": 590, "symmetry": "B2", "allowed_in": "Raman and infrared", "gruneisen_parameter": 0.56, "slope_cm-1_per_GPa": 1.9, "kinetic_energy_and_motion": "Si 64%, N 35%"}, {"frequency_cm-1": 626, "symmetry": "A1", "allowed_in": "Raman and infrared", "gruneisen_parameter": 0.72, "slope_cm-1_per_GPa": 2.6, "kinetic_energy_and_motion": "Si 77%, N 23%"}, {"frequency_cm-1": 627, "symmetry": "B1", "allowed_in": "Raman and infrared", "gruneisen_parameter": 0.86, "slope_cm-1_per_GPa": 3.2, "kinetic_energy_and_motion": "Si 89%"}, {"frequency_cm-1": 666, "symmetry": "B2", "allowed_in": "Raman and infrared", "gruneisen_parameter": 0.66, "slope_cm-1_per_GPa": 2.6, "kinetic_energy_and_motion": "Si 96%"}, {"frequency_cm-1": 711, "symmetry": "B1", "allowed_in": "Raman and infrared", "gruneisen_parameter": 0.96, "slope_cm-1_per_GPa": 4.0, "kinetic_energy_and_motion": "N 60%, Si 40%"}, {"frequency_cm-1": 780, "symmetry": "A1", "allowed_in": "Raman and infrared", "gruneisen_parameter": 1.05, "slope_cm-1_per_GPa": 4.8, "kinetic_energy_and_motion": "Si 61%, N 39%; stretches Si–N"}, {"frequency_cm-1": 810, "symmetry": "B2", "allowed_in": "Raman and infrared", "gruneisen_parameter": 1.02, "slope_cm-1_per_GPa": 4.9, "kinetic_energy_and_motion": "N 74%, Si 26%; stretches Si–N"}, {"frequency_cm-1": 830, "symmetry": "A2", "allowed_in": "Raman", "gruneisen_parameter": 1.31, "slope_cm-1_per_GPa": 6.4, "kinetic_energy_and_motion": "N 76%, Si 24%; stretches Si–N"}, {"frequency_cm-1": 834, "symmetry": "A1", "allowed_in": "Raman and infrared", "gruneisen_parameter": 0.94, "slope_cm-1_per_GPa": 4.6, "kinetic_energy_and_motion": "N 65%, Si 35%; stretches Si–N"}, {"frequency_cm-1": 852, "symmetry": "B1", "allowed_in": "Raman and infrared", "gruneisen_parameter": 1.34, "slope_cm-1_per_GPa": 6.7, "kinetic_energy_and_motion": "N 72%, Si 28%; stretches Si–N"}, {"frequency_cm-1": 855, "symmetry": "A2", "allowed_in": "Raman", "gruneisen_parameter": 1.35, "slope_cm-1_per_GPa": 6.7, "kinetic_energy_and_motion": "N 83%, Si 17%; stretches Si–N"}, {"frequency_cm-1": 869, "symmetry": "A1", "allowed_in": "Raman and infrared", "gruneisen_parameter": 1.04, "slope_cm-1_per_GPa": 5.3, "kinetic_energy_and_motion": "N 85%; stretches Si–N"}, {"frequency_cm-1": 903, "symmetry": "B2", "allowed_in": "Raman and infrared", "gruneisen_parameter": 0.96, "slope_cm-1_per_GPa": 5.1, "kinetic_energy_and_motion": "N 96%; stretches Si–N"}, {"frequency_cm-1": 909, "symmetry": "B1", "allowed_in": "Raman and infrared", "gruneisen_parameter": 1.09, "slope_cm-1_per_GPa": 5.8, "kinetic_energy_and_motion": "N 85%; stretches Si–N"}, {"frequency_cm-1": 934, "symmetry": "B2", "allowed_in": "Raman and infrared", "gruneisen_parameter": 1.08, "slope_cm-1_per_GPa": 5.9, "kinetic_energy_and_motion": "N 79%, Si 21%; stretches Si–N"}, {"frequency_cm-1": 942, "symmetry": "B1", "allowed_in": "Raman and infrared", "gruneisen_parameter": 1.18, "slope_cm-1_per_GPa": 6.5, "kinetic_energy_and_motion": "N 81%, Si 19%; stretches Si–N"}, {"frequency_cm-1": 945, "symmetry": "A1", "allowed_in": "Raman and infrared", "gruneisen_parameter": 1.12, "slope_cm-1_per_GPa": 6.2, "kinetic_energy_and_motion": "N 86%; stretches Si–N"}, {"frequency_cm-1": 950, "symmetry": "A2", "allowed_in": "Raman", "gruneisen_parameter": 1.16, "slope_cm-1_per_GPa": 6.5, "kinetic_energy_and_motion": "N 82%, Si 18%; stretches Si–N"}, {"frequency_cm-1": 1104, "symmetry": "B2", "allowed_in": "Raman and infrared", "gruneisen_parameter": 0.49, "slope_cm-1_per_GPa": 3.2, "kinetic_energy_and_motion": "N 82%, Si 18%; stretches Si–N"}, {"frequency_cm-1": 1137, "symmetry": "A2", "allowed_in": "Raman", "gruneisen_parameter": 0.47, "slope_cm-1_per_GPa": 3.1, "kinetic_energy_and_motion": "N 80%, Si 20%; stretches Si–N"}], "bulk_modulus_GPa": 171, "percent_change_of_axes_for_1_percent_of_volume": {"a": 0.39, "b": 0.32, "c": 0.29}}, "ground_state": {"method": "r²SCAN", "program": "dft", "energy_above_hull_meV_per_atom": 0, "magnetic_order": "none"}, "notes_on_the_results": {"notes": ["A separate calculation of its harmonic spectrum, by frozen waves, found no imaginary mode at its own wavevectors."]}, "run_times": {"this_property": ["r²SCAN relaxation in a fixed cell, 6 runs (15 atoms, 256 k-points): from 9 s (2 steps) to 18 s (6 steps) on 16 vCPUs (AMD EPYC), summing to 80 s.", "r²SCAN DFPT Γ-point phonons with their ground state, 3 runs (15 atoms, 45 k-points): 13 to 21 s each on 16 vCPUs, summing to 49 s.", "Together these used 34 vCPU-minutes."]}}